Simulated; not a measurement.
{"formula": "CaOs2O6", "space_group": "P-31m", "property": "altermagnetism and spin splitting", "method": {"name": "r²SCAN", "program": "dft", "known_error": "Its classing of a given order agreed with a second analysis for all 137 antiferromagnets in our tests, so it is as sure as the calculated order and structure."}, "notes": ["The values leave out spin–orbit coupling.", "The remaining notes are on the crystal's structure and ground state.", "With spin–orbit coupling a gap in r²SCAN is usually too narrow, so it needn't be nearer the real one than the gap without.", "The magnetic orders were compared without spin–orbit coupling, which is strong on Os, and can change which is lowest.", "r²SCAN can choose the wrong magnetic order, or give one to a crystal that really has none."], "caution": "The crystal's structure or ground state is in some doubt; see the notes after the results.", "structure": {"cell": {"a": 5.237, "c": 4.88}, "sites": [["Ca", "1a", 0, 0, 0], ["Os", "2d", "1/3", "2/3", 0.5], ["O", "6k", 0.3692, 0, 0.2872]], "relaxed_in": "r²SCAN", "starting_structure": "a calculated one from the Open Quantum Materials Database"}, "values": {"is_altermagnet": false, "largest_spin_moment_within_a_sphere_μB": 1.21}, "ground_state": {"method": "r²SCAN", "program": "dft", "energy_above_hull_meV_per_atom": 6, "magnetic_order": "antiferromagnetic"}, "notes_on_the_results": {"notes": ["In the calculated order, spins are opposed in all of the Os–Os pairs at 3.02 Å. The real crystal's pattern can be another.", "It isn't an altermagnet, since a translation takes one spin's atoms to the other's, which makes the two spins' bands the same at every k-point. None of the orders that were searched is one.", "The remaining notes are on the crystal's structure and ground state.", "Without a U, the gap in r²SCAN of a compound with moments on an open d shell can be several times too narrow."]}}